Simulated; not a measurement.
{"material": "amorphous Al₆₆Ca₂₀Si₁₄ oxynitride with 17% N", "nominal_atomic_percent": {"Al": 28.03, "Ca": 8.49, "N": 9.78, "O": 47.75, "Si": 5.95}, "how_its_cells_were_made": "The learned potential PET-MAD-S 1.6 cooled 6 melts of about 100 atoms (starting temperature 3500 to 3900 K) at 77 to 87 K/ps, with its pressure corrected to DFT's, to 45% of their starting temperature, and then to 300 K in a few ps. VASP, in r²SCAN+rVV10 without spin, then relaxed each glass's atoms and volume at 0 K. Springs kept the hot anions from pairing. So fast a quench leaves more disorder than a real glass has, and the composition may really crystallise or unmix.", "cells": 6, "density": {"method": "The volume that VASP's r²SCAN+rVV10 gave after the learned potential's quench.", "known_error": "It was 4% from the measured density (root mean square) in 45 oxide glasses and dense films.", "g_per_cm3": 2.97}, "thermal_conductivity": {"method": "Calculated by the harmonic theory of Allen and Feldman, in r²SCAN+rVV10 without spin, by our plane-wave PAW DFT code. That relaxed each cell's atoms again at its volume, to 0.003 eV/Å, and found its force constants by perturbation theory, at 500 eV and Γ. They were interpolated to 4×4×4 wavevectors, with the long-ranged forces of the Born charges. A mode's diffusivity sums its couplings to the others by the heat flux, and we gave that sum's delta function a Gaussian's standard deviation of 1.4 to 1.5 meV, which is four spacings of the lower half of the modes. The modes have Bose–Einstein statistics, and the structure is frozen at every temperature. Anharmonicity, the long free paths of sound waves, any electrons' heat and a film's interfaces are left out.", "known_error": "It usually reads low, and it failed its check on films. For about 55 bulk oxide glasses at room temperature, it gave a median 0.8 of the measured value, and 0.65 to 1.1 for eight in ten. About a quarter of those were measured as diffusivities, which we multiplied by our own heat capacities. For 19 oxide and nitride films the median was 0.8 too, but that range was 0.5 to 1.6, and it predicted the changes between one laboratory's films no better than assuming none. In–Zn and In–Ga–Zn oxides read 0.45 to 0.75, and no oxide of Hf or Zr could be checked. Other temperatures are nearly unchecked, and the cold values can be much lower still, as Si₃N₄'s was at 100 K.", "numerical_tests": "In tests on three to fourteen oxide cells each, other k-points, a higher cutoff or HSE06 moved the value at 300 K by under 2%. Twice the atoms moved Al₂O₃'s by 2%, and SiO₂'s by −1 ± 8%. VASP's force constants, with our own sum, agreed within 3% in two cells.", "at_300_k_w_per_m_k": 1.17, "its_standard_error_over_the_cells": 0.03, "by_cell_at_300_k_w_per_m_k": {"1": 1.17, "2": 1.14, "3": 1.23, "4": 1.08, "5": 1.25, "6": 1.13}, "thermal_diffusivity_at_300_k_mm2_per_s": 0.519, "by_temperature_w_per_m_k": {"100 K": 0.503, "150 K": 0.757, "200 K": 0.94, "250 K": 1.07, "300 K": 1.17, "400 K": 1.29, "500 K": 1.36, "600 K": 1.4}}, "minimum_thermal_conductivity": {"method": "Cahill and Pohl's formula, for comparison, with the speeds of sound from Voigt's averages of VASP's r²SCAN+rVV10 elastic constants. For those a learned potential proposed how the ions follow a strain.", "known_error": "For about 75 oxides and nitrides, the value at 300 K was a median 1.0 times the measured one, and 0.7 to 1.6 for eight in ten. Such cells' Young's moduli average about a fifth under the measured ones, so the speeds are probably a tenth low.", "longitudinal_and_transverse_speeds_km_per_s": [7.45, 4.18], "at_300_k_w_per_m_k": 1.3, "at_high_temperature_w_per_m_k": 1.7}, "thermodynamics": {"method": "Our harmonic sums over the same r²SCAN+rVV10 modes of our DFT code, at constant volume.", "known_error": "They weren't checked against measurements. They leave out anharmonicity, expansion, the glass transition and the configurational entropy.", "heat_capacity_j_per_g_k": {"100 K": 0.246, "150 K": 0.41, "200 K": 0.551, "250 K": 0.665, "300 K": 0.756, "400 K": 0.883, "500 K": 0.962, "600 K": 1.01}, "vibrational_entropy_at_300_k_j_per_k_and_mole_of_atoms": 14.5, "zero_point_energy_mev_per_atom": 88.6}, "vibrations": {"method": "Our sums over the same harmonic r²SCAN+rVV10 modes and Allen–Feldman diffusivities of our DFT code, with the cells pooled. A participation ratio is 1 where all atoms share a mode's energy equally.", "known_error": "They weren't checked against measurements. In four cells of various glasses, VASP's wavenumbers agreed within about 5 cm⁻¹ (root mean square). So small a cell describes the lowest band poorly, and overstates a localised mode's participation ratio.", "columns": ["per cent of the modes", "their mean diffusivity in mm²/s", "per cent of the conductivity at 300 K", "their mean participation ratio at Γ", "per cent of the infrared intensity at Γ, by the Born charges of every cell"], "by_wavenumber_per_cm": {"0 to 100": [3.4, 1.075, 10.6, 0.23, 0.6], "100 to 200": [13.1, 0.683, 25.1, 0.38, 3.0], "200 to 300": [15.1, 0.603, 23.8, 0.47, 4.9], "300 to 400": [14.5, 0.526, 17.9, 0.48, 8.5], "400 to 500": [11.3, 0.414, 9.5, 0.44, 9.3], "500 to 600": [9.6, 0.33, 5.4, 0.37, 10.6], "600 to 700": [9.5, 0.274, 3.6, 0.33, 15.1], "700 to 800": [8.1, 0.214, 1.9, 0.23, 18.9], "800 to 900": [7.8, 0.191, 1.3, 0.17, 15.4], "900 to 1000": [4.9, 0.197, 0.6, 0.12, 8.7], "1000 to 1100": [2.4, 0.139, 0.2, 0.05, 4.8], "1100 to 1200": [0.2, 0.023, 0.0, 0.02, 0.4]}}, "dielectric_response": {"method": "Perturbation theory in r²SCAN+rVV10 by our DFT code, on a shifted 2×2×2 mesh, with the ions' part from the harmonic modes at Γ. One soft mode can dominate that part in a cell, so these are medians over every cell.", "known_error": "These weren't themselves checked against measurements. In 356 oxide cells both constants were a median 2% above those of a method in VASP, whose static constant erred by about 25% against measured oxides. That one was 1.6 to 1.8 times too high for five of nine films with much La or Zr, and only 0.4 to 0.6 of the four highest measured constants, those of Nb₂O₅, SrTa₂O₆, LaLuO₃ and a bismuth borate.", "electronic_dielectric_constant": 3.0, "static_dielectric_constant": 8.95, "mean_born_charges_e": {"Al": 2.62, "Ca": 2.39, "N": -2.17, "O": -1.89, "Si": 3.02}}, "run_times": ["r²SCAN+rVV10 relaxation, perturbation theory with a field and Allen–Feldman sums in our DFT code, 6 runs (97 to 101 atoms): 334 to 468 s each on 16 vCPUs (AMD EPYC)."]}